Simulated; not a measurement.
{"formula": "ScMn2", "space_group": "Cmcm", "property": "relaxed structure and ground state", "method": {"name": "HSEsol", "program": "dft", "in_general": "The crystal is relaxed with density functional theory in a plane-wave PAW code, using HSEsol, a hybrid of PBEsol with a quarter of exact exchange at short range, with spin. DFT starts from a learned potential's guess (PET-MAD or PET-OMat) where that lies near the starting structure, and from the starting structure too where the guess goes far. A few collinear magnetic orders are tried wherever a moment survives, and the relaxation keeps the starting symmetry unless such an order lowers it. All this is at 0 K, for perfectly ordered crystals, without zero-point energy, spin–orbit coupling, a Hubbard U or long-range dispersion forces. Here r²SCAN relaxes each crystal first and searches its magnetic orders. HSEsol then relaxes it again on a coarser k-mesh, and its energy is corrected to the usual mesh by the change that r²SCAN shows between the two. In HSE06, where we tested it, that leaves an error of about 2 meV per atom in an insulator, and up to 20 in a metal. Where both functionals give a crystal no moments and a gap of over 0.15 eV, and r²SCAN shows that the coarser mesh displaces its structure, that is corrected in the same way.", "caveats": ["In a magnetic alloy or element, HSEsol has several states of the d orbitals, and one of lower symmetry may lie below this one. In our tests in HSE06 one did in four of eight such metals, by 0.04 to 0.21 eV per atom.", "HSEsol keeps HSE06's screening length, which HSE06's authors chose partly by its agreement with 13 solids' measured band gaps."]}, "notes": ["In a magnetic alloy or element, HSEsol has several states of the d orbitals, and one of lower symmetry may lie below this one. In our tests in HSE06 one did in four of eight such metals, by 0.04 to 0.21 eV per atom.", "HSEsol began from r²SCAN's result, and ran on a coarser k-mesh. Its energy is corrected to the usual mesh by the change that r²SCAN shows between the two, which in a metal leaves it uncertain by 5 to 20 meV per atom."], "values": {"volume_Å3_per_atom": 18.4, "density_g_per_cm3": 4.66, "formation_energy_eV_per_atom": -0.018, "band_gap_eV": 0.0, "magnetic_order": "ferrimagnetic", "net_spin_moment_μB_per_formula_unit": 0.01, "largest_atomic_spin_moment_μB": 4.06}, "structure": {"cell": {"a": 5.458, "b": 9.272, "c": 8.725}, "sites": [["Sc", "8f", 0, 0.3282, 0.0659], ["Mn", "4a", 0, 0, 0], ["Mn", "4c", 0, 0.8145, 0.25], ["Mn", "8g", 0.2468, 0.5688, 0.25]], "relaxed_in": "HSEsol", "starting_structure": "a calculated one from the Materials Project", "before_relaxation": {"space_group": "P6_3/mmc", "cell": {"a": 5.342, "c": 8.235}, "sites": [["Sc", "4f", "1/3", "2/3", 0.0659], ["Mn", "2a", 0, 0, 0], ["Mn", "6h", 0.829, 0.658, 0.25]]}}, "notes_on_the_results": {"notes": ["Relaxed ScMn₂: space group Cmcm, 12 atoms in the primitive cell, 18.40 Å³ per atom, 4.66 g/cm³", "The crystal began in space group P6_3/mmc with 12 atoms in the primitive cell, and lost some of that symmetry.", "Neighbours: Sc has 12 Mn at 3.06 to 3.21 Å and 4 Sc (1 at 3.21, 2 at 3.30 and 1 at 3.39 Å). Mn1 has 6 Mn (4 at 2.66 and 2 at 2.78 Å) and 6 Sc (2 at 3.10 and 4 at 3.21 Å) [icosahedron]. Mn2 has 6 Mn (2 at 2.65, 2 at 2.73 and 2 at 2.78 Å) and 6 Sc (2 at 3.06 and 4 at 3.17 Å) [icosahedron]. Mn3 has 6 Mn at 2.65 to 2.76 Å and 6 Sc (2 at 3.06 and 4 at 3.21 Å) [icosahedron].", "DFT ends in this structure both from the starting structure and from a learned potential's guess. Those two relaxations were in r²SCAN, from whose result HSEsol went on.", "Formation energy: −0.018 eV per atom, from hcp Sc (space group P6_3/mmc, ferromagnetic in the lowest state that our search found in HSEsol, unlike the real metal) and antiferromagnetic δ-Mn (space group Im-3m, not its usual form).", "Magnetism: ferrimagnetic, with a net moment of 0.01 μB per formula unit (μ₀M = 0.003 T). Its opposed Mn moments are equal, as in an antiferromagnet, and it counts as ferrimagnetic only because no symmetry relates their sites. Spins are opposed in all of the Mn2–Mn3 pairs at 2.65 Å and in all of the Mn1–Mn3 pairs at 2.66 Å. The moments within atomic spheres, whose radii are about 0.4 of each atom's shortest bond and so grow with it, are Mn1 4.06, Mn2 4.06, Mn3 −4.04 μB. This order is the lowest that a search in r²SCAN found from 25 collinear starts.", "r²SCAN had relaxed the crystal to 16.73 Å³ per atom.", "Band gap (HSEsol): none, so it is a metal."]}, "run_times": {"this_calculation": ["r²SCAN single point, 6 runs (12 atoms, spin-polarised): from 20 s (240 k-points, light settings) to 3.2 min (75 k-points) on 4 vCPUs (AMD EPYC), summing to 5.0 min.", "r²SCAN relaxation, 18 runs (spin-polarised): from 9 s (12 atoms, 180 k-points, 3 steps) to 51 s (12 atoms, 245 k-points, 7 steps) on 16 vCPUs (AMD EPYC), summing to 9.5 min.", "r²SCAN single point, 16 runs (12 atoms, spin-polarised): from 10 s to 23 s (both of those: 245 k-points, light settings) on 4 vCPUs (AMD EPYC), summing to 4.1 min.", "r²SCAN single point, 54 runs (spin-polarised): from 6 s to 79 s (both of those: 12 atoms, 245 k-points, light settings) on 16 vCPUs, summing to 16 min.", "HSEsol single point, 2 runs (12 atoms, 75 k-points, spin-polarised): 1.9 to 2.2 min each on 16 vCPUs (AMD EPYC).", "HSEsol relaxation (12 atoms, 75 k-points, spin-polarised, 5 steps): 24 min on 16 vCPUs (Intel Xeon).", "Together these used 15 vCPU-hours."]}}